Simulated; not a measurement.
{"formula": "Sr3SnO", "space_group": "Pm-3m", "property": "point defect", "of": {"defect": "La on Sr's site"}, "method": {"name": "r²SCAN+rVV10 supercell at one k-point, searched from several starting structures in PBEsol, corrected for its size, and set against HSE06's band edges", "program": "VASP 6.6.1, with our DFT code for the band edges and the permittivity, and pydefect 0.10.1 for the correction", "known_error": "Twenty donors' levels were 0.15 eV from measured ones on average, but the seven deeper than 0.1 eV were 0.4 off and the worst 1.4; formation energies were 0.5 eV off for Schottky and Frenkel pairs, nearly all in halides, and a like calculation of neutral oxygen vacancies was 0.8 eV off; those tests had no host whose gap r²SCAN closes."}, "notes": ["The values leave out spin–orbit coupling."], "caution": "Some of these results are doubtful; see the notes after them.", "values": {"host_band_gap_eV": 0.16, "stable_charges": [1, 0], "transition_levels": [{"charges": "+1/0", "above_valence_band_eV": 0.16, "below_conduction_band_eV": 0.0, "kind": "shallow donor"}], "formation_energy_with_fermi_level_at_valence_band_top_eV": {"+1": -0.05, "0": 0.11}, "formation_energy_with_fermi_level_in_mid_gap_eV": 0.03, "growth_for_these_energies": {"favours_the_defect": "most", "chemical_potentials_from_elements_at_0_K_eV": {"La": 0.0, "Sr": -0.03}, "in_equilibrium_with": ["solid La₃SnO from Alexandria"]}}, "structure": {"cell": {"a": 5.121}, "sites": [["Sr", "3c", 0, 0.5, 0.5], ["Sn", "1a", 0, 0, 0], ["O", "1b", 0.5, 0.5, 0.5]], "relaxed_in": "r²SCAN+rVV10", "starting_structure": "a calculated one from the Materials Project"}, "ground_state": {"method": "r²SCAN+rVV10", "program": "our DFT code", "energy_above_hull_meV_per_atom": 0, "magnetic_order": "none"}, "notes_on_the_results": {"notes": ["Charges from +1 to −1 were calculated, in a supercell of 50 atoms whose images lie 11.5 Å apart. There, at one mean-value k-point, away from Γ, VASP relaxed seven defect structures with PBEsol, and then, with r²SCAN+rVV10, the best at each charge that the defect held. A relaxation stops, often at its first step in the second functional, once it is predicted to gain under 4 meV more in the first or 8 meV in the second, and that gain is counted. One that runs out of steps may have up to 50 meV left. The size correction (after Kumagai and Oba) uses a static permittivity of 47, from our DFT code's perturbation theory with r²SCAN. That functional gives this crystal next to no gap, so the permittivity is a rough one, from a coarse k-mesh that avoids the points of high symmetry.", "Aligned by the mean electrostatic potential, HSE06's valence-band top lies 0.12 eV below r²SCAN+rVV10's, and its conduction-band bottom 0.04 eV above r²SCAN+rVV10's, whose gap is 0.00 eV with the supercell's settings. Since its bands meet or nearly do, r²SCAN+rVV10's edges needn't be the same states as HSE06's, so whatever rests on them is rough. Unless it is said below, a deep level stays put while those edges move, so its depth changes by that edge's shift.", "The level (+1/0) is shallow: no deeper state of its electron was found by a search that began in PBEsol, and a hydrogen-like model with a calculated band mass of 0.13 free-electron masses binds it by under 0.01 eV.", "At a charge of +1, it has 2 O at 2.43 Å and 4 Sn at 3.57 Å, where Sr had 2 O at 2.56 Å and 4 Sn at 3.62 Å.", "Where La has a partly filled d or f shell, its levels are less sure, since r²SCAN misplaces such a shell. At a charge of −1 the extra electrons spread widely from each of the search's usual starting structures that settled in PBEsol, whose conduction band lies too low. So three distorted starting structures were relaxed again at a k-point where that band lies 0.44 eV higher. None gave a settled structure with those electrons localised in the gap. A DX centre isn't ruled out.", "O₂ is taken as no richer than at 1000 K and 1 bar, and all else is at 0 K. With the Fermi level less than 0.05 eV above the valence-band top its energy is below zero, so it would form until it had pushed the Fermi level back.", "With so narrow a gap in r²SCAN the bands are far from parabolic, so the band mass is rough, and so is a shallow level's depth. Only the nearest neighbours are listed, so longer bonds may be left out.", "The remaining notes are on the crystal's structure and ground state.", "The ground state's bands, in r²SCAN+rVV10, touch or overlap only slightly, and that functional can close a real gap."]}, "run_times": {"this_property": ["Our DFT code, r²SCAN single point, 2 runs (5 atoms): 6 s (5×5×5 k-mesh) and 9 s (686 k-points) on 4 vCPUs (AMD EPYC).", "Our DFT code, r²SCAN single point with band energies, 4 runs (5 atoms): from 5 s (128 k-points, bands at 4 k-points) to 22 s (500 k-points, bands at 204 k-points) on 4 vCPUs (AMD EPYC), summing to 47 s.", "Our DFT code, HSE06 single point (5 atoms, 108 k-points): 8 s on 16 vCPUs (AMD EPYC).", "Our DFT code, HSE06 single point with band energies, 3 runs (5 atoms, 108 k-points, bands at 2 k-points): 16 to 23 s each on 16 vCPUs (AMD EPYC), summing to 59 s.", "Our DFT code, r²SCAN DFPT permittivity and Born charges with their ground state (5 atoms, 54 k-points): 31 s on 4 vCPUs (AMD EPYC).", "Our DFT code, r²SCAN DFPT Γ-point phonons with their ground state (5 atoms, 54 k-points): 1.8 min on 4 vCPUs (AMD EPYC).", "pydefect, finite-size charge corrections, 6 runs: 2 s each on 4 vCPUs (Intel Xeon), summing to 12 s.", "Its runs, timed or not, include those on the perfect crystal, and any on an element, but not those behind its hull of competing phases."]}}